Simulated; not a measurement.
{"step": "Al(acac)(CH3)2* → Al(CH3)2* + acac*", "abbreviations": {"acac": "acetylacetonate, C5H7O2"}, "face": "Mo(321)", "about": "Part of a network of reactions for the thermal atomic layer deposition of Mo on itself. The slab was cut from the crystal at rev-vdW-DF2's lattice (a = 3.149 Å), and is 8.2 Å thick, with its lowest 45% of atoms held. It has narrow (110) terraces, between close-packed steps. In rev-vdW-DF2's tests of this slab with Cl, CO and an adatom, a finer k-mesh than the energies' moved an energy of adsorption by up to 0.02 eV (0.9%), a wider cell (where the site was the same) by 0.010 eV (0.5%), and more held layers by 0.007 eV (0.4%), where the percentages are of those energies' mean size.", "method": "Plane-wave PAW DFT in our DFT code. rev-vdW-DF2 made the structures and vibrations, from starts that learned potentials proposed, and r²SCAN+rVV10, optB88-vdW and RPBE are single points on those structures. optB88-vdW is close kin to rev-vdW-DF2, so their agreement shows little, and RPBE has no dispersion, so it binds large fragments too weakly. A star marks what is adsorbed. Each fragment is alone in its cell on a clean face, where a film that grows is crowded and rough. Energies are electronic, with no zero-point energy unless they say so. The slab is Mo99, with its lowest 45 atoms held, in a cell of 1.67 nm² by 27.5 Å, with a dipole correction. Its k-mesh is 2×2 shifted for structures and 2×2 shifted for energies, which are extrapolated from a Gaussian smearing of 0.2 eV. Each energy had a search for lower electronic states. rev-vdW-DF2's also tested for a magnet, and the other methods have spin only where it found one. Wavenumbers are with the slab held still, so by the reduced mass the stretch of a bond to one of its atoms is too low, by up to about half where that atom is much the lighter. Reactants and products are each at their lowest found, and apart, from runs that aren't among those timed here. Free molecules and solids were relaxed in rev-vdW-DF2 too, in cells and meshes of their own, and each method has one cutoff for them and the slab. Atoms count as bonded within 1.22 times the sum of their covalent radii plus 0.1 Å, and hollows of different stacking aren't told apart.", "search": "The learned potential PET-MAD began 32 scans, and refined the lowest, which it also tried at 24 other places. Another learned potential climbed from 32 copies of the lowest tops. A second search began from a low pose of Al(acac)(CH3)2* that DFT had relaxed. DFT tried 6 of the lowest paths, and a lower one may exist. Moves between sites and conformers are taken to be faster than the step. One calculator jumped between all these structures, which is the likely cause of any warning on its trajectory's energy.", "known_errors": ["Against 15 barriers of small molecules on Ru, Rh, Ir and NiAl, derived from measurements (three are those of functionals that match molecular beams, one of them RPBE), the mean absolute error was 0.41 eV (46% of the mean size) in rev-vdW-DF2, 0.50 (55%) in r²SCAN+rVV10, 0.35 (39%) in optB88-vdW and 0.16 (18%) in RPBE. On average rev-vdW-DF2 put the 7 from the gas 0.56 eV (77%) too low, the 5 splittings on the surface 0.29 eV (31%) too low and the 3 recombinations 0.28 eV (22%) too high. In rev-vdW-DF2, 29 differences between them of over 0.2 eV (0.87 on average) were 58% off, and 86% had the right sign. So rev-vdW-DF2 missed our pass mark (0.2 eV and 25%, with differences under 50% off and 85% right in sign). RPBE met it. Trends between faces are barely tested. No measured case had a halogen, a precursor or a large ligand, or was on Mo or a silicide.", "In all 26 whole reactions that were checked against tabulated enthalpies (of metal halides, carbonyls and RuO₄), all four methods put the way from the gaseous precursor to the film too far uphill, by a mean 1.6 to 1.9 eV a molecule (47% to 57% of the mean size). Their spread doesn't show this error, and how it's shared among the steps is unknown.", "A random 162 steps were searched again on PET-MAD alone, about three times as hard and from another seed. In rev-vdW-DF2 its top was over 0.1 eV lower (about 14% of a typical barrier) in 24, and that much higher in 11. Only 10 of the lower ones were converged saddles that lead to the products, and those were at most 0.5 eV lower.", "As a test of the program alone, VASP made r²SCAN+rVV10 single points on the same structures for 1099 steps of smaller fragments without spin. Its barriers differed from our DFT code's by a mean 0.004 eV (0.6% of their mean size), and by at most 0.03."], "outcome": "The top is a saddle that was converged on DFT's forces, with a negative curvature along its mode. DFT relaxations from its two sides gave the structures before and after it. Those could stop at 0.05 eV/Å, so either may be a shelf and no true minimum.", "top_above_the_reactants_eV": {"rev-vdW-DF2": 0.04, "r²SCAN+rVV10": 0.06, "optB88-vdW": 0.07, "RPBE": 0.0, "range": "0.07 eV, of values near zero (0.03 eV without RPBE)"}, "top_above_the_free_molecule_eV": {"rev-vdW-DF2": -3.54, "r²SCAN+rVV10": -4.06, "optB88-vdW": -3.39, "RPBE": -1.45, "range": "2.61 eV, 84% of their mean size (0.67 eV without RPBE)", "signs": "agree"}, "reaction_energy_eV": {"rev-vdW-DF2": -0.03, "r²SCAN+rVV10": 0.0, "optB88-vdW": 0.08, "RPBE": 0.01, "range": "0.11 eV, of values near zero (0.11 eV without RPBE)", "signs": "too near zero to tell"}, "rates": {"about": "By transition-state theory, at kT/h over the highest in free energy of the top and the two sides, with no tunnelling, diffusion or count of equivalent paths. Where two fragments meet, a constant is per site, and is to be multiplied by both coverages. The adsorbate's atoms vibrate harmonically on a rigid slab, with imaginary modes and those under 50 cm⁻¹ raised to that, which understates the entropy of what is loosely bound.", "°C": [200, 300, 400], "forward": {"rev-vdW-DF2_zero_point_change_to_the_top_eV": -0.01, "rev-vdW-DF2_prefactor_over_the_top_at_300_°C_per_s": "5.3e+12", "log10_rate_constant_per_s": {"rev-vdW-DF2": [12.3, 12.4, 12.5], "r²SCAN+rVV10": [12.2, 12.3, 12.4], "optB88-vdW": [12.1, 12.2, 12.3], "RPBE": [12.8, 12.8, 12.8], "range": [0.7, 0.6, 0.5], "range_without_RPBE": [0.2, 0.2, 0.2]}}, "backward": {"rev-vdW-DF2_zero_point_change_to_the_top_eV": 0.05, "rev-vdW-DF2_prefactor_over_the_top_at_300_°C_per_s": "9.4e+11", "log10_rate_constant_per_s": {"rev-vdW-DF2": [10.7, 10.9, 11.1], "r²SCAN+rVV10": [10.9, 11.0, 11.2], "optB88-vdW": [11.6, 11.6, 11.7], "RPBE": [11.6, 11.6, 11.7], "range": [0.9, 0.7, 0.6], "range_without_RPBE": [0.9, 0.7, 0.6]}}, "from_the_gas": {"about": "Of an ideal gas that is trapped at every collision, and then either leaves or takes this step, on 15 sites a nm².", "collisions_per_site_and_s_at_10_Pa": [6500.0, 5900.0, 5400.0], "log10_chance_per_collision": {"rev-vdW-DF2": [0.0, 0.0, 0.0], "r²SCAN+rVV10": [0.0, 0.0, 0.0], "optB88-vdW": [0.0, 0.0, 0.0], "RPBE": [0.0, 0.0, 0.0], "range": [0.0, 0.0, 0.0], "range_without_RPBE": [0.0, 0.0, 0.0]}}}, "in_rev-vdW-DF2": {"apart": {"Al(acac)(CH3)2*": "Al to 3 Mo; C to 1 Mo (×3); O to 2 Mo; C to 2 Mo; O to 1 Mo", "Al(CH3)2*": "Al to 6 Mo; C to 1 Mo", "acac*": "C to 1 Mo; O to 2 Mo (×2); C to 2 Mo (×2)"}, "along_the_path": {"before": {"eV_against_the_top_on_the_structures_mesh": -0.04, "parting_Al1–O23_Å": 2.0, "bonded": "Al to 3 Mo; C to 1 Mo (×3); O to 2 Mo; C to 2 Mo; O to 1 Mo"}, "top": {"eV_against_the_top_on_the_structures_mesh": 0.0, "parting_Al1–O23_Å": 2.44, "bonded": "Al to 4 Mo; C to 1 Mo (×3); O to 2 Mo; C to 2 Mo; O to 1 Mo"}, "after": {"eV_against_the_top_on_the_structures_mesh": -0.04, "parting_Al1–O23_Å": 3.0, "bonded": "Al to 5 Mo; C to 1 Mo (×3); O to 2 Mo; C to 2 Mo; O to 1 Mo"}}, "at_the_top": {"bonds_to_the_slab_Å": {"Al1–Mo(s)": [2.72, 2.73, 2.89, 3.12], "C6–Mo(s)": [2.28], "C14–Mo(s)": [2.36], "O15–Mo(s)": [2.12, 2.21], "C16–Mo(s)": [2.41], "C18–Mo(s)": [2.41, 2.45], "O23–Mo(s)": [2.0]}, "own_bonds_Å": {"Al1–C2": 1.98, "Al1–C6": 2.22, "C10–C14": 1.49, "C14–O15": 1.37, "C14–C16": 1.4, "C16–C18": 1.46, "C18–C19": 1.51, "C18–O23": 1.4}, "bader_charge_e": -1.08, "bader_charges_e": {"Al1": 1.61, "C2": -0.69, "C6": -0.66, "C10": 0.03, "C14": 0.45, "O15": -1.12, "C16": -0.11, "C18": 0.29, "C19": 0.03, "O23": -1.1}, "work_function_eV": {"clean": 4.46, "with_it": 4.09}, "d_band_centre_of_the_bonded_atoms_when_clean_eV": -0.17, "largest_move_of_a_slab_atom_Å": 0.16, "wavenumbers_cm-1": "74i 67 87 95 115 123 136 146 148 166 178 185 207 218 222 237 301 310 328 347 372 405 409 470 514 567 577 582 596 616 638 667 790 838 878 951 982 998 1004 1085 1161 1180 1191 1235 1270 1327 1343 1356 1381 1389 1394 1394 1410 1418 1423 1486 2749 2878 2903 2911 2948 2952 2973 2989 2993 3004 3031 3046 3068", "structure_Å": "Al1 0.00 0.00 1.20; C2 -0.81 1.05 2.68; H3 -0.70 0.52 3.64; H4 -1.88 1.23 2.50; H5 -0.32 2.03 2.77; C6 1.80 -0.72 2.29; H7 2.36 0.16 2.62; H8 2.50 -1.60 2.29; H9 1.08 -1.00 3.07; C10 -2.78 -6.59 2.71; H11 -1.74 -6.91 2.86; H12 -3.33 -6.70 3.66; H13 -3.26 -7.26 1.98; C14 -2.84 -5.16 2.26; O15 -4.03 -4.69 1.78; C16 -1.80 -4.25 2.39; H17 -0.82 -4.64 2.69; C18 -1.88 -2.84 2.03; C19 -3.01 -1.95 2.49; H20 -3.98 -2.45 2.45; H21 -2.81 -1.65 3.54; H22 -3.05 -1.04 1.88; O23 -0.64 -2.20 2.05; Mo(s) -0.47 -0.58 -1.43; Mo(s) -0.14 2.44 -0.74; Mo(s) -0.35 -2.66 0.12; Mo(s) 2.14 -1.27 0.11; Mo(s) -2.65 -4.12 0.15; Mo(s) -5.09 -5.43 0.09"}}, "notes": ["Whatever has over nine atoms other than H is in a wider cell than the rest. Each energy is taken against its own cell's clean slab.", "No barrier was sought between the gas and its adsorbed state."], "run_times": ["a search for a fragment's poses with the learned potential PET-MAD (122 atoms): 1,192 s on 16 vCPUs (Intel Xeon).", "a search for a step's saddles with the learned potential PET-MAD, 2 runs (122 atoms): 1,831 to 3,147 s each on 16 vCPUs (AMD EPYC, Intel Xeon).", "rev-vdW-DF2 search for a saddle and its ends in our DFT code, with the learned potential PET-MAD choosing the steps, 3 runs (122 atoms): 1,032 to 5,412 s each on 16 vCPUs (AMD EPYC).", "rev-vdW-DF2 relaxation of a slab in our DFT code (99 atoms): 82 s on 16 vCPUs (AMD EPYC).", "rev-vdW-DF2 single point on a slab in our DFT code, with a search for lower electronic states, 3 runs (99 to 122 atoms): 55 to 908 s each on 16 vCPUs (AMD EPYC).", "r²SCAN+rVV10 single point on a slab in our DFT code, with a search for lower electronic states, 2 runs (99 to 122 atoms): 239 to 299 s each on 16 vCPUs (AMD EPYC).", "optB88-vdW single point on a slab in our DFT code, with a search for lower electronic states, 2 runs (99 to 122 atoms): 105 to 116 s each on 16 vCPUs (AMD EPYC).", "RPBE single point on a slab in our DFT code, with a search for lower electronic states, 2 runs (99 to 122 atoms): 40 to 147 s each on 16 vCPUs (AMD EPYC, Intel Xeon).", "searches for saddles and their ends with a learned potential, and not DFT (122 atoms): 32 s on one shared H100.", "rev-vdW-DF2 force constants of an adsorbate by finite differences in our DFT code, 4 runs (122 atoms): 1,594 to 3,733 s each on 16 vCPUs (AMD EPYC, Intel Xeon)."]}